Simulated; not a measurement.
{"formula": "Fr2NaLaCl6", "space_group": "Fm-3m", "property": "refractive index and optical absorption", "method": {"name": "r²SCAN+rVV10 by independent particles, moved to HSE06's gap, without excitons, local fields, phonons or spin–orbit coupling", "program": "dft", "known_error": "In our tests on 54 crystals with direct gaps over 1.2 eV, it missed the refractive index measured below the gap by 3% on average, while Abbe numbers were about a quarter too high, and absorption near the edge was often only half the measured."}, "notes": ["r²SCAN+rVV10 misplaces the f levels of La, so the transitions from or to them are unreliable.", "The onsets rest on HSE06's gap, which is too narrow in such halides, and leave out excitons, which lower a real edge and so take back part of that error. In our tests on five, that gap lay from 1.5 eV under the measured edge of absorption to 0.3 above it.", "The remaining notes are on the crystal's structure and ground state.", "Nearly all the compounds of Fr from which the hull is built are copies of like elements' compounds, so a missing competing phase is likelier than usual.", "The gap of a halide in r²SCAN+rVV10 is typically 25 to 35% too narrow, by our tests."], "structure": {"cell": {"a": 10.942}, "sites": [["Fr", "8c", 0.25, 0.25, 0.25], ["Na", "4a", 0, 0, 0], ["La", "4b", 0.5, 0.5, 0.5], ["Cl", "24e", 0.2477, 0, 0]], "relaxed_in": "r²SCAN+rVV10", "starting_structure": "a guess, made by putting other elements into another crystal's structure, with its cell estimated from like compounds, by learned potentials and a fit to DFT's volumes"}, "values": {"refractive_index_at_long_wavelengths": 1.68, "electronic_permittivity": 2.82, "refractive_index_at_589_nm": 1.7, "abbe_number": 46, "onset_of_direct_absorption_at_1_per_μm_eV": 6.57, "onset_above_band_gap_eV": 0.09, "onset_of_direct_absorption_at_10_per_μm_eV": 6.68, "direct_absorption_at_589_nm_per_μm": 0, "efficiency_of_an_ideal_solar_cell_0.5_μm_thick_by_direct_absorption_percent": 0.0}, "ground_state": {"method": "r²SCAN+rVV10", "program": "dft", "energy_above_hull_meV_per_atom": 0, "magnetic_order": "none"}, "notes_on_the_results": {"notes": ["Every transition is moved up by 1.12 eV, which makes the least direct gap 6.49 eV, as in HSE06. That is also its band gap.", "The transition across r²SCAN+rVV10's least direct gap, at Γ, is forbidden or nearly so: its Kane energy 2|p|²/m is under 0.01 eV. The first transition at that point whose mean Kane energy is 1 eV or more lies 0.20 eV higher.", "Up to 13 eV, the mean ε₂, smoothed by 0.1 eV, has peaks of 4.4 at 7.5 eV and 4.7 at 10.2 eV."]}, "run_times": {"this_property": ["HSE06 single point with band energies (10 atoms, 16 k-points, bands at 2 k-points): 15 s on 16 vCPUs (Intel Xeon).", "r²SCAN+rVV10 single point with independent-particle optics, 2 runs (10 atoms, 4×4×4 k-mesh): 21 s (1 k-point for the optics, 43 empty bands) and 88 s (69 empty bands, k·p interpolation between the k-points) on 4 vCPUs (AMD EPYC).", "Together these used 11 vCPU-minutes."]}}